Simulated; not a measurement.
{"formula": "TlSb(SO4)2", "space_group": "P-3", "property": "orbital make-up of the electronic states", "method": {"name": "r²SCAN, with Löwdin's projections of the states", "program": "our DFT code", "known_error": "In our tests on 61 crystals, our DFT code and VASP agreed within 0.05 eV on a centre and 1 point on a share nine times in ten, but another choice of orbitals often changes a share by 10 to 60% of itself, and typically moves a centre by 0.1 eV, or by 0.3 for an early metal's d and 0.7 for a metal's p."}, "notes": ["Our DFT code projects the states on free atoms' orbitals, made orthogonal by Löwdin's method, and our own script averages over energy, so counts and shares are approximate.", "A shell's centre is the mean energy of the middle 80% of its filled states, over all its element's atoms, and its marks are the means around their 10% and 90% points. Its count includes its share of the bonds, so a formally empty shell has one too.", "What a shell has below the lowest energy that is counted, as in the 2s bands of N, O and F, is left out, so its count can be short.", "Energies are from the valence-band top, and states are counted down to −12 eV, or −17 for Tl 6s and Sb 5s. A shell may have gaps between its marks, so its centre is a mean and needn't be a level. Weight in a distant band can pull a mark far out, and the centre too.", "The shares of the highest filled and the lowest empty state are means over any states that are degenerate with them. Those within 0.3 eV can differ, since a flatter band nearby can outweigh that state.", "The rest of the states lies in shells that aren't named, such as most elements' outer s, or in no orbital, as between the atoms.", "These states are calculated without spin–orbit coupling, which would split Sb 5p and Tl 6p.", "The remaining notes are on the crystal's structure and ground state.", "The gap in r²SCAN is typically 20 to 30% too narrow, by our tests.", "With spin–orbit coupling a gap in r²SCAN is usually too narrow, so it needn't be nearer the real one than the gap without."], "caution": "The crystal's structure or ground state is in some doubt; see the notes after the results.", "structure": {"cell": {"a": 5.033, "c": 8.59}, "sites": [["Tl", "1a", 0, 0, 0], ["Sb", "1b", 0, 0, 0.5], ["S", "2d", "1/3", "2/3", 0.2735], ["O", "2d", "1/3", "2/3", 0.1043], ["O", "6g", 0.0611, 0.3822, 0.334]], "relaxed_in": "r²SCAN", "starting_structure": "a calculated one, made by putting other elements into a structure from the Materials Project or the Crystallography Open Database and relaxing it with the learned potential PET-OMat"}, "values": {"filled_shells": {"Tl 6s": {"electrons_per_atom": 2.0, "centre_eV": -2.59, "lower_mark_eV": -4.7, "upper_mark_eV": -1.0}, "Tl 6p": {"electrons_per_atom": 0.4, "centre_eV": -3.97, "lower_mark_eV": -8.3, "upper_mark_eV": -1.8}, "Sb 5s": {"electrons_per_atom": 1.9, "centre_eV": -5.93, "lower_mark_eV": -11.1, "upper_mark_eV": 0.0}, "Sb 5p": {"electrons_per_atom": 1.2, "centre_eV": -6.19, "lower_mark_eV": -9.7, "upper_mark_eV": -2.4}, "S 3p": {"electrons_per_atom": 1.2, "centre_eV": -6.72, "lower_mark_eV": -8.1, "upper_mark_eV": -4.1}, "O 2p": {"electrons_per_atom": 4.9, "centre_eV": -3.58, "lower_mark_eV": -7.9, "upper_mark_eV": -1.1}}, "shares_within_0.3_eV_of_the_valence_band_top_percent": {"O 2p": 70, "Sb 5s": 23, "Tl 6s": 1, "S 3p": 1, "the rest": 5}, "shares_within_0.3_eV_of_the_conduction_band_bottom_percent": {"Sb 5p": 61, "O 2p": 12, "Tl 6p": 9, "S 3p": 3, "the rest": 15}, "shares_of_the_highest_filled_state_percent": {"O 2p": 71, "Sb 5s": 24, "S 3p": 1, "the rest": 4}, "shares_of_the_lowest_empty_state_percent": {"Sb 5p": 53, "Tl 6p": 17, "O 2p": 10, "S 3p": 2, "the rest": 18}}, "ground_state": {"method": "r²SCAN", "program": "our DFT code", "energy_above_hull_meV_per_atom": 34, "magnetic_order": "none"}, "notes_on_the_results": {"notes": ["The remaining notes are on the crystal's structure and ground state.", "The crystal lies 34 meV per atom above another structure of this formula, one built by analogy with a form of TlBiS₂O₈, in space group C2/c."]}, "run_times": {"this_property": ["Our DFT code, r²SCAN single point with density of states (12 atoms, 108 k-points, 1,183-point k-mesh for the density of states): 22 s on 16 vCPUs (Intel Xeon)."]}}